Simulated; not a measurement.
{"material": "amorphous C₅₀Si₅₀ at 2.539 g/cm³", "nominal_atomic_percent": {"C": 50.0, "Si": 50.0}, "how_its_cells_were_made": "Learned potentials (NEPs) cooled 6 melts of about 100 atoms (starting temperature 3500 to 4000 K) at 8.4 to 140 K/ps, at the stated density. Of several coolings of each, the amorphous one of lowest energy was annealed by the learned potential PET-MAD. The amorphous ones were 6 from the NEP fitted to PBEsol. VASP, in r²SCAN+rVV10 without spin, then relaxed each glass's atoms at 0 K. Springs hindered gas molecules from forming while it was hot. The density is an input. So fast a quench leaves far more dangling bonds than a real film has, and the composition may really crystallise or unmix.", "cell": "Number 1 of 6. One cell's values scatter about the glass's.", "atoms_in_the_cell": {"C": 50, "Si": 50}, "structure": {"method": "A learned potential's quench, last relaxed in r²SCAN+rVV10 by our DFT code.", "cubic_cell_side_angstrom": 10.945, "positions_angstrom": {"C": [[7.55, 1.61, 9.65], [5.55, 10.22, 3.62], [4.52, 4.24, 5.1], [0.61, 10.32, 2.68], [0.16, 3.87, 0.81], [4.56, 5.17, 2.16], [7.51, 0.02, 5.71], [4.02, 8.37, 1.32], [8.92, 9.87, 8.48], [9.7, 6.36, 10.8], [6.19, 4.12, 9.78], [2.14, 4.42, 3.34], [3.17, 8.82, 9.24], [4.56, 0.7, 9.05], [5.32, 8.99, 6.9], [2.53, 0.26, 0.38], [3.89, 3.6, 8.03], [6.83, 6.9, 0.89], [0.6, 8.19, 7.27], [9.05, 4.12, 9.28], [0.32, 9.16, 3.79], [3.22, 3.28, 0.12], [10.34, 3.18, 4.28], [6.1, 9.49, 10.06], [10.38, 6.04, 3.19], [7.49, 3.38, 6.4], [9.81, 2.66, 3.12], [5.84, 6.12, 6.43], [6.91, 1.76, 3.57], [1.38, 10.81, 5.96], [3.23, 6.51, 7.2], [9.66, 8.67, 1.68], [1.53, 6.58, 1.41], [3.67, 1.88, 3.02], [5.57, 1.38, 0.74], [7.75, 3.9, 1.24], [7.31, 6.99, 8.9], [10.48, 0.66, 0.04], [1.5, 5.92, 9.38], [1.76, 1.02, 5.81], [8.45, 8.01, 6.35], [2.21, 2.35, 5.78], [10.6, 3.81, 6.97], [5.05, 1.35, 5.99], [1.15, 2.57, 9.06], [0.92, 4.56, 6.62], [4.07, 7.36, 4.29], [4.31, 6.1, 10.26], [7.37, 4.92, 3.72], [0.91, 8.79, 10.61]], "Si": [[3.17, 6.89, 9.05], [1.87, 0.81, 2.18], [6.38, 4.72, 5.34], [0.08, 7.62, 2.69], [1.49, 3.92, 10.34], [6.88, 1.8, 5.56], [4.5, 8.67, 3.17], [6.14, 0.45, 10.13], [10.89, 2.11, 1.53], [9.06, 6.07, 9.04], [3.76, 5.49, 3.84], [10.31, 2.87, 8.49], [0.75, 5.13, 2.27], [5.67, 10.44, 5.68], [3.42, 3.58, 2.07], [1.34, 9.33, 8.81], [2.72, 9.31, 0.09], [1.14, 0.75, 9.88], [9.38, 4.52, 0.22], [5.34, 1.07, 2.66], [3.85, 1.44, 10.81], [4.32, 5.02, 6.84], [4.43, 7.47, 6.1], [9.26, 0.73, 9.41], [9.75, 7.86, 7.66], [6.24, 6.03, 10.11], [9.66, 9.9, 3.07], [6.53, 5.34, 2.03], [6.81, 2.79, 0.08], [7.48, 3.3, 8.59], [3.5, 6.48, 1.1], [4.58, 1.88, 7.69], [8.0, 3.17, 2.93], [10.84, 9.85, 0.85], [1.17, 3.69, 4.84], [0.62, 6.9, 10.74], [9.28, 3.91, 5.79], [3.87, 2.44, 4.88], [9.04, 5.66, 4.31], [8.78, 9.86, 6.54], [2.05, 3.24, 7.49], [4.7, 9.67, 8.63], [6.9, 7.45, 7.13], [5.66, 8.32, 0.49], [8.6, 7.69, 0.54], [1.35, 6.29, 7.42], [7.51, 10.87, 3.84], [4.32, 4.22, 9.82], [0.24, 9.45, 5.74], [7.81, 8.78, 9.57]]}}, "density": {"method": "It's an input.", "g_per_cm3": 2.54}, "pressure": {"method": "The static pressure at that density, in r²SCAN+rVV10 by our DFT code.", "known_error": "It was within 1.5 GPa of VASP's in 19 films. It depends on the quench, and isn't a prediction of a deposited film's stress.", "caution": "Some of these results are doubtful; see the notes after them.", "gpa": -11.5, "notes_on_the_results": {"caution": ["At this density the quenched network is strongly stretched, so the values below aren't those of a film that is free of stress."]}}, "thermal_conductivity": {"method": "Calculated by the harmonic theory of Allen and Feldman, in r²SCAN+rVV10 without spin, by our plane-wave PAW DFT code. That relaxed the cell's atoms again at its volume, to 0.003 eV/Å, and found its force constants by perturbation theory, at 500 eV and the k-point (¼, ¼, ¼). They were interpolated to 4×4×4 wavevectors. The long-ranged forces of the Born charges are left out in this cell, where the filled and empty levels at that k-point, which may be a defect's, lie within 0.5 eV, and the levels there are smeared by 0.05 eV. A mode's diffusivity sums its couplings to the others by the heat flux, and we gave that sum's delta function a Gaussian's standard deviation of 1.6 meV, which is four spacings of the lower half of the modes. The modes have Bose–Einstein statistics, and the structure is frozen at every temperature. Anharmonicity, the long free paths of sound waves, any electrons' heat and a film's interfaces are left out.", "known_error": "It failed its check, and can read far too low. For 17 films of silicon nitride, silicon and carbon at room temperature, it gave a median 0.7 of the measured value, and 0.4 to 1.0 for eight in ten. It told them apart no better than one constant does. Hydrogenated silicon came out at a third of the measured value, and a bulk diamond-like carbon at under a tenth. Three carbon films read 0.8 to 1.5 at room temperature, and 0.4 to 0.9 at 100 K.", "cautions": ["Some of these results are doubtful; see the notes after them."], "at_300_k_w_per_m_k": 1.16, "along_x_y_and_z_at_300_k_w_per_m_k": [1.11, 1.22, 1.15], "by_temperature_w_per_m_k": {"100 K": 0.474, "150 K": 0.749, "200 K": 0.941, "250 K": 1.07, "300 K": 1.16, "400 K": 1.27, "500 K": 1.33, "600 K": 1.36}, "notes_on_the_results": {"cautions": ["In this cell, halving or doubling the Gaussian changes the value at 100 K by 20%."]}}, "run_times": ["r²SCAN+rVV10 relaxation, perturbation theory and Allen–Feldman sums in our DFT code (100 atoms): 463 s on 16 vCPUs (AMD EPYC)."]}